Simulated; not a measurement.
{"formula": "CaBi2Sb", "space_group": "P4/mmm", "property": "optical response and colour of a metal", "method": {"name": "r²SCAN+rVV10", "program": "dft", "known_error": "In our tests on 21 metals, its reflectance near 633 nm missed the measured one by 4 percentage points in the median, but by 19 to 28 in copper, TiN and AuAl₂, and in an earlier test by 38 in VN."}, "notes": ["The spectrum is that of independent particles, without local fields or spin–orbit coupling. The free electrons' damping isn't calculated, but taken as 0.1 eV. The transitions between bands are smeared by 0.1 eV, and their lifetimes, which would smooth peaks and dips, are left out.", "A reflectance is a flat surface's at normal incidence, and the colour is that of its mirror reflection in daylight. They and ε are means over polarisations. The film is free-standing and has that mean ε, and the sunlight is AM1.5G. The sphere is far smaller than the wavelength, and a value for a range is a mean over photon energy.", "The lowest plasmon is taken as the first energy at which ε₁ rises through zero with an ε₂ under 2, or under 5 if that zero is sharp. The strongest peak of energy loss can lie far higher. Over 8 eV ε₁ often grazes zero, so the plasmon can be many eV wide, and another zero could have counted. Its energy hasn't been tested against measurement."], "structure": {"cell": {"a": 4.764, "c": 5.15}, "sites": [["Ca", "1a", 0, 0, 0], ["Bi", "2e", 0, 0.5, 0.5], ["Sb", "1c", 0.5, 0.5, 0]], "relaxed_in": "r²SCAN+rVV10", "starting_structure": "a calculated one from the Alexandria database"}, "values": {"unscreened_plasma_energy_of_free_electrons_eV": 7.09, "least_unscreened_plasma_energy_over_polarisations_eV": 6.87, "polarisation_of_plasmon_and_onset": "none, as they are those of the mean ε", "lowest_plasmon_eV": 13.94, "interband_onset_eV": null, "reflectance_percent": {"450 nm": 72, "550 nm": 76, "633 nm": 80, "650 nm": 80}, "permittivity_at_633_nm": {"ε1": -24, "ε2": 19}, "interband_ε2": {"0.5 eV": 75, "0.75 eV": 67, "1 eV": 44, "1.25 eV": 39, "1.5 eV": 36, "2 eV": 17, "3 eV": 8.2, "5 eV": 5.2}, "plasmonic_quality_−ε1/ε2_at_633_nm": 1.3, "colour_CIELAB": {"L*": 90, "a*": 1, "b*": 3, "C*": 3}, "sunlight_absorbed_by_an_opaque_piece_percent": 22, "daylight_through_a_10_nm_film_percent": 22, "width_of_hyperbolic_range_eV": 0.0, "absorption_of_a_small_sphere_in_water_um2_per_um3": {"400 to 700 nm": 13, "700 to 1350 nm": 2.5}, "mean_interband_ε2_from_800_to_2500_nm": 51}, "ground_state": {"method": "r²SCAN+rVV10", "program": "dft", "energy_above_hull_meV_per_atom": 126, "magnetic_order": "none"}, "notes_on_the_results": {"notes": ["The free electrons' plasma energy is 7.09 eV (6.9 across c and 7.5 along c). With the transitions between bands, the lowest plasmon lies at 13.94 eV, where the mean ε₁ rises through zero and ε₂, with the free electrons' part, is 0.47.", "Up to 8 eV, the mean ε₂ of the transitions between bands has local peaks of 76 at 0.6 eV and 7.0 at 5.5 eV. It is already over 1 at 0.3 eV, the lowest energy that is looked at, so no onset is given. A clear window, in which it stays under 1 just above the plasmon, is looked for only where the plasmon lies under 5 eV.", "Between 0.5 and 5 eV, a small sphere of it in water absorbs with its most prominent peak at 4.60 eV, where its cross-section for each volume is 104 μm² per μm³ and ε is −3.3 + 3.9i. The sphere's plasmon needs ε₁ near −3.5 and a small ε₂."]}, "run_times": {"this_property": ["r²SCAN+rVV10 single point with independent-particle optics (4 atoms, 490 k-points, 245-point k-mesh for the optics, 67 bands, k·p interpolation between the k-points): 32 s on 4 vCPUs (Intel Xeon)."]}}